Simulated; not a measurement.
{"material": "amorphous Si₅₀La₃₀Hf₂₀ oxide", "nominal_atomic_percent": {"Hf": 7.02, "La": 10.53, "O": 64.91, "Si": 17.54}, "how_its_cells_were_made": "The learned potential PET-MAD-S 1.6 cooled 6 melts of about 98 atoms (starting temperature 3900 to 4400 K) at 86 to 98 K/ps, with its pressure corrected to DFT's, to 45% of their starting temperature, and then to 300 K in a few ps. VASP, in r²SCAN+rVV10 without spin, then relaxed each glass's atoms and volume at 0 K. Springs kept the hot anions from pairing. So fast a quench leaves more disorder than a real glass has, and the composition may really crystallise or unmix.", "cell": "Number 4 of 6. One cell's values scatter about the glass's.", "atoms_in_the_cell": {"Hf": 7, "La": 10, "O": 63, "Si": 17}, "structure": {"method": "A learned potential's quench, last relaxed in r²SCAN+rVV10 by our DFT code.", "cubic_cell_side_angstrom": 11.01, "positions_angstrom": {"Hf": [[0.24, 0.49, 4.66], [9.31, 3.08, 6.05], [4.53, 1.95, 1.3], [5.98, 8.09, 4.23], [5.45, 3.66, 6.9], [7.66, 5.3, 4.35], [6.93, 2.56, 9.82]], "La": [[4.56, 7.28, 7.23], [4.29, 5.2, 3.5], [8.99, 7.93, 6.3], [3.74, 10.89, 9.58], [1.13, 3.51, 2.91], [10.43, 5.32, 9.67], [0.27, 10.05, 8.86], [4.16, 4.96, 10.15], [7.92, 7.0, 1.22], [7.98, 10.89, 0.57]], "O": [[0.38, 7.65, 2.27], [8.67, 6.25, 8.09], [2.82, 8.75, 2.32], [8.55, 1.2, 6.4], [6.13, 0.82, 4.65], [3.48, 3.3, 2.25], [9.02, 6.95, 3.61], [3.3, 2.22, 10.68], [1.69, 4.21, 10.17], [4.83, 1.78, 6.59], [0.33, 0.88, 6.83], [1.77, 10.9, 0.12], [7.54, 9.39, 4.76], [9.16, 5.01, 5.6], [0.27, 7.31, 4.82], [10.82, 5.17, 3.19], [3.02, 6.59, 8.96], [5.98, 5.58, 8.11], [1.23, 1.74, 9.11], [5.52, 6.8, 10.87], [7.97, 1.04, 9.02], [2.05, 10.8, 4.89], [1.55, 6.02, 6.65], [8.5, 9.28, 2.23], [7.01, 6.9, 5.62], [0.5, 0.67, 2.6], [4.5, 10.13, 5.77], [8.12, 2.47, 0.59], [0.76, 2.24, 0.64], [5.82, 1.09, 10.86], [10.25, 0.02, 0.19], [7.82, 4.45, 9.75], [7.74, 4.59, 2.35], [1.78, 3.27, 7.07], [4.51, 9.28, 0.31], [6.4, 2.24, 2.54], [2.5, 8.48, 6.1], [2.33, 9.05, 9.34], [9.98, 9.99, 4.5], [5.92, 4.41, 5.08], [10.79, 2.45, 4.75], [3.9, 0.22, 1.94], [2.45, 4.28, 4.77], [7.11, 8.87, 10.81], [2.29, 7.17, 0.31], [9.63, 5.98, 0.47], [2.44, 6.05, 2.55], [7.52, 3.73, 7.35], [5.42, 9.28, 2.72], [3.8, 4.83, 6.97], [0.41, 7.41, 9.53], [4.39, 7.2, 4.89], [7.95, 2.94, 4.45], [8.98, 9.93, 7.8], [5.28, 3.16, 8.92], [5.19, 8.79, 8.94], [6.34, 6.55, 3.07], [2.68, 10.77, 7.52], [10.36, 3.17, 7.82], [5.84, 3.69, 0.61], [8.28, 0.56, 3.25], [6.51, 10.83, 7.19], [0.18, 8.37, 7.1]], "Si": [[5.49, 0.41, 6.08], [1.96, 7.42, 1.88], [2.86, 10.1, 6.08], [2.32, 4.6, 6.33], [1.74, 2.63, 10.41], [7.18, 3.37, 1.52], [0.57, 0.55, 0.95], [0.68, 2.24, 7.64], [8.58, 9.97, 3.67], [7.23, 1.65, 3.86], [1.15, 7.53, 6.16], [4.11, 9.63, 1.88], [5.61, 8.36, 10.44], [10.63, 6.73, 3.42], [1.99, 7.55, 9.77], [7.54, 5.14, 8.3], [8.07, 0.23, 7.59]]}}, "density": {"method": "The volume that VASP's r²SCAN+rVV10 gave after the learned potential's quench.", "known_error": "It was 4% from the measured density (root mean square) in 45 oxide glasses and dense films.", "g_per_cm3": 5.13}, "thermal_conductivity": {"method": "Calculated by the harmonic theory of Allen and Feldman, in r²SCAN+rVV10 without spin, by our plane-wave PAW DFT code. That relaxed the cell's atoms again at its volume, to 0.003 eV/Å, and found its force constants by perturbation theory, at 500 eV and Γ. They were interpolated to 4×4×4 wavevectors, with the long-ranged forces of the Born charges. A mode's diffusivity sums its couplings to the others by the heat flux, and we gave that sum's delta function a Gaussian's standard deviation of 1.3 meV, which is four spacings of the lower half of the modes. The modes have Bose–Einstein statistics, and the structure is frozen at every temperature. Anharmonicity, the long free paths of sound waves, any electrons' heat and a film's interfaces are left out.", "known_error": "It usually reads low, and it failed its check on films. For about 55 bulk oxide glasses at room temperature, it gave a median 0.8 of the measured value, and 0.65 to 1.1 for eight in ten. About a quarter of those were measured as diffusivities, which we multiplied by our own heat capacities. For 19 oxide and nitride films the median was 0.8 too, but that range was 0.5 to 1.6, and it predicted the changes between one laboratory's films no better than assuming none. In–Zn and In–Ga–Zn oxides read 0.45 to 0.75, and no oxide of Hf or Zr could be checked. Other temperatures are nearly unchecked, and the cold values can be much lower still, as Si₃N₄'s was at 100 K.", "at_300_k_w_per_m_k": 0.665, "along_x_y_and_z_at_300_k_w_per_m_k": [0.608, 0.656, 0.73], "by_temperature_w_per_m_k": {"100 K": 0.364, "150 K": 0.479, "200 K": 0.561, "250 K": 0.62, "300 K": 0.665, "400 K": 0.725, "500 K": 0.762, "600 K": 0.786}}, "dielectric_response": {"method": "Perturbation theory in r²SCAN+rVV10 by our DFT code, on a shifted 2×2×2 mesh, with the ions' part from the harmonic modes at Γ. One soft mode can dominate that part in a cell.", "known_error": "These weren't themselves checked against measurements. In 356 oxide cells both constants were a median 2% above those of a method in VASP, whose static constant erred by about 25% against measured oxides. That one was 1.6 to 1.8 times too high for five of nine films with much La or Zr, and only 0.4 to 0.6 of the four highest measured constants, those of Nb₂O₅, SrTa₂O₆, LaLuO₃ and a bismuth borate.", "electronic_dielectric_constant": 3.25, "static_dielectric_constant": 13.0, "mean_born_charges_e": {"Hf": 4.54, "La": 4.08, "O": -2.07, "Si": 3.38}}, "run_times": ["r²SCAN+rVV10 relaxation, perturbation theory with a field and Allen–Feldman sums in our DFT code (97 atoms): 609 s on 16 vCPUs (AMD EPYC)."]}